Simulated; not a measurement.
{"formula": "CsSc(SeO3)2", "space_group": "Pnma", "property": "the band gap in LAK, TASK, mTASK or HLE17, semilocal stand-ins for a hybrid", "method": {"name": "a meta-GGA made for gaps, starting from the crystal as relaxed in r²SCAN", "program": "VASP 6.6.1", "settings": {"functional": "LAK"}, "run_in": "LAK", "in_general": "Each meta-GGA is self-consistent on the ground state's structure and magnetic order, without spin–orbit coupling. Against measured gaps, our mean signed errors for s–p semiconductors and for insulators over 4.5 eV were: TASK +0.1 and −0.5 eV, mTASK +0.4 and +0.5, LAK −0.2 and −2.4, HLE17 −0.3 and −1.7, and r²SCAN −0.6 and −2.5. All were low for oxides with empty d shells, and TASK averaged −0.7 in oxides and fluorides. VASP gives the levels, and our own scripts find the band edges. Any check in GPAW calls Libxc through a wrapper of our own for LAK and HLE17, and makes some of its PAW files afresh."}, "values": {"band_gap_in_LAK_in_eV": 4.84, "excess_of_the_least_direct_gap_over_the_band_gap_in_LAK_in_eV": 0.03}, "structure": {"cell": {"a": 17.629, "b": 5.629, "c": 7.015}, "sites": [["Cs", "4c", 0.1064, 0.25, 0.1299], ["Sc", "4c", 0.3705, 0.25, 0.1465], ["Se", "4c", 0.0314, 0.25, 0.6091], ["Se", "4c", 0.2505, 0.25, 0.5844], ["O", "4c", 0.315, 0.25, 0.405], ["O", "4c", 0.4348, 0.25, 0.8848], ["O", "8d", 0.0524, 0.0139, 0.7518], ["O", "8d", 0.1953, 0.0164, 0.5209]], "relaxed_in": "r²SCAN", "starting_structure": "a measured one from the Crystallography Open Database"}, "notes_on_the_results": {"notes": ["Band gap in LAK, by VASP, on the structure that r²SCAN gave: 4.84 eV, indirect, from a point near k = (0, 0.23, 0.28) to Γ. The least direct gap is 4.86 eV, at a point near k = (0, 0, 0.21). Here k is in the reciprocal axes of the conventional cell.", "Band gap in r²SCAN itself, by our DFT code in the ground state: 4.76 eV, indirect, from a point near k = (0, 0.25, 0.27) to the zone-boundary point k = (0, 0.5, 0.5)."]}, "run_times": {"this_calculation": ["VASP, LAK ground state and band-edge search (40 atoms, 16 k-points): 54 min on 16 vCPUs (AMD EPYC)."]}}